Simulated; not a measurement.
{"formula": "NaPuI4", "space_group": "C2/m", "property": "electric field gradients and quadrupole couplings", "method": {"name": "r²SCAN+rVV10", "program": "dft", "known_error": "In our tests on 74 crystals, none a known magnet or with a U, 83 quadrupole couplings lay typically 10% from the measured ones, but small ones can be far off, and in four salts with nearly degenerate d orbitals Fe's Mössbauer splittings were mostly 1.6 to 3 times too large."}, "notes": ["The gradients are for atoms at rest. Vzz is the tensor's principal value of largest size. A coupling is the size of eQVzz/h, for the isotope's tabulated quadrupole moment Q (Stone, IAEA, INDC(NDS)-0833, 2021). A site's number counts its element's sites in the structure's order.", "Spin–orbit coupling is left out, which can move the gradients at and beside Pu and I. In our tests it moved some heavy elements' by next to nothing, and Bi's in Bi₂Se₃ by over half.", "The gradients are those of the magnetic state, whose order, uneven filling of the orbitals or slight distortion can give a site a gradient or an asymmetry that the structure's symmetry forbids. Where it makes a site's atoms differ, the largest is given. An NQR line leaves out the hyperfine field of that order, which would split it.", "The remaining notes are on the crystal's structure and ground state.", "A partly filled 5f shell has several states in r²SCAN, and a calculation can end in one that is up to 0.1 eV per atom above the lowest, with another gap and another ranking of the magnetic orders.", "r²SCAN puts the filled 5f levels of plutonium too high and the empty ones too low, so the real gap may be much wider than r²SCAN's, as it was by 1.5 to 2 eV in our tests of three dioxides.", "With spin–orbit coupling a gap in r²SCAN+rVV10 is usually too narrow, so it needn't be nearer the real one than the gap without.", "r²SCAN+rVV10 can choose the wrong magnetic order, or give one to a crystal that really has none."], "caution": "The crystal's structure or ground state is in some doubt; see the notes after the results.", "structure": {"cell": {"a": 14.148, "b": 4.548, "c": 7.74, "beta": 100.3}, "sites": [["Na", "2a", 0, 0, 0], ["Pu", "2d", 0, 0.5, 0.5], ["I", "4i", 0.1287, 0, 0.385], ["I", "4i", 0.3749, 0, 0.1353]], "relaxed_in": "r²SCAN+rVV10", "starting_structure": "a calculated one from the Alexandria database"}, "values": {"sites": {"Na": {"Vzz_1e21_V_per_m2": 0.32, "asymmetry": 0.09, "isotope": "23Na", "quadrupole_coupling_size_MHz": 0.799, "highest_NQR_line_MHz": 0.4}, "Pu": {"Vzz_1e21_V_per_m2": null}, "I1": {"Vzz_1e21_V_per_m2": -10.9, "asymmetry": 0.34, "Vzz_axis": "towards a neighbouring Na", "isotope": "127I", "quadrupole_coupling_size_MHz": 182, "highest_NQR_line_MHz": 53.3}, "I2": {"Vzz_1e21_V_per_m2": 10.9, "asymmetry": 0.11, "Vzz_axis": "towards a neighbouring Pu", "isotope": "127I", "quadrupole_coupling_size_MHz": 182, "highest_NQR_line_MHz": 54.3}}}, "ground_state": {"method": "r²SCAN+rVV10", "program": "dft", "energy_above_hull_meV_per_atom": 19, "magnetic_order": "antiferromagnetic"}, "notes_on_the_results": {"notes": ["In 10²¹ V/m², Vzz comes out as −19.3 (asymmetry 0.55) at Pu. That isn't given as a value, since the f shell may be partly filled, and this calculation can't be relied on for which of its orbitals are filled.", "By Löwdin's projections, I1's p orbital along the axis of Vzz holds 1.81 electrons, and the two across it 1.71 each on average; I2's p orbital along the axis of Vzz holds 1.73 electrons, and the two across it 1.84 each on average. These counts move charge from anions to cations, so they compare only between sites with like neighbours, and to about 0.03 electron. In our tests an imbalance of under 0.2 electron followed the gradient poorly.", "The remaining notes are on the crystal's structure and ground state.", "The ground state's moments on plutonium are the spins alone, without the orbital moments that spin–orbit coupling brings. The real moments on plutonium, and their order, may be quite different, or they may vanish."]}, "run_times": {"this_property": ["r²SCAN+rVV10 single point with electric field gradients (12 atoms, 96 k-points, spin-polarised): 15 min on 16 vCPUs (Intel Xeon).", "r²SCAN+rVV10 single point (12 atoms, 96 k-points, spin-polarised): 13 min on 16 vCPUs (Intel Xeon).", "Together these used 7.5 vCPU-hours."]}}